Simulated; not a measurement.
{"formula": "SrMg5Bi4", "space_group": "P-3m1", "property": "phonon spectrum", "method": {"name": "harmonic phonons by finite displacements in r²SCAN+rVV10", "program": "The DFT code for the forces and phonopy 4.13 for the interpolation, with our own scripts for the force constants and sums", "known_error": "In our tests of r²SCAN on insulators without moments, the highest optical frequency at Γ, without any longitudinal shift, was typically 1.3% from the measured one (91 crystals) and the entropy at 298 K 1.2% (62), with nine in ten within about 6 and 4%, but one soft polar mode was 30% too low."}, "notes": ["The force constants are from frozen waves at 4 distinct wavevectors, on a superlattice that is at least 9 Å across.", "The LO–TO splitting is from Born charges and ε∞ found by perturbation theory with r²SCAN.", "The optical frequencies at Γ are without the shift of the longitudinal modes.", "On a superlattice under 10 Å across the displacements may be off by 5% or more, since it has few of the long waves on which they rest.", "The sums over the modes are given whether or not the crystal survives to each temperature, and leave out anharmonicity and thermal expansion.", "An instability between the calculated wavevectors could be missed, as could a weak one to a uniform strain.", "The Debye temperature is that of a Debye spectrum with the same mean frequency, and can lie far from the usual one, which rests on the sound waves.", "The dispersion's lines are in the reciprocal axes of the conventional cell, and run from Γ up to the wave that doubles the primitive cell. A point with * is interpolated, which is least sure for the lowest branches, and can make a real mode imaginary. At ζ = 0 the longitudinal modes have their shift for that direction. On a superlattice under 10 Å across, a low mode with * can be off by half or more, as one was in our test of HfVGe.", "The vibrations are calculated without spin–orbit coupling, which can shift them with such heavy atoms.", "The remaining notes are on the crystal's structure and ground state.", "Without spin–orbit coupling, the gap in r²SCAN+rVV10 of a compound of Pb, Bi or Po can be far wider than the real one, as it is in PbTe and Bi₂Te₃.", "With spin–orbit coupling a gap in r²SCAN+rVV10 is usually too narrow, so it needn't be nearer the real one than the gap without."], "structure": {"cell": {"a": 4.723, "c": 15.323}, "sites": [["Sr", "1a", 0, 0, 0], ["Mg", "1b", 0, 0, 0.5], ["Mg", "2d", "1/3", "2/3", 0.1981], ["Mg", "2d", "1/3", "2/3", 0.6747], ["Bi", "2d", "1/3", "2/3", 0.3935], ["Bi", "2d", "1/3", "2/3", 0.8673]], "relaxed_in": "r²SCAN+rVV10", "starting_structure": "a calculated one, made by putting other elements into a structure from the Materials Project or the Crystallography Open Database and relaxing it with the learned potential PET-OMat"}, "values": {"has_imaginary_modes": false, "highest_frequency_cm-1": 275, "optical_frequencies_at_gamma_cm-1": [36, 36, 39, 39, 58, 58, 60, 74, 87, 100, 100, 118, 118, 121, 167, 199, 199, 199, 199, 211, 216, 225, 225, 225, 225, 238, 239], "highest_longitudinal_frequency_at_gamma_cm-1": 243, "frequencies_at_zone_boundary_cm-1": {"A": [16, 16, 24, 24, 36, 38, 49, 49, 54, 54, 83, 84, 100, 100, 118, 118, 139, 184, 199, 199, 199, 199, 212, 216, 225, 225, 225, 225, 240, 243], "M": [30, 37, 40, 51, 56, 60, 62, 65, 71, 74, 86, 91, 101, 104, 108, 116, 122, 138, 181, 182, 187, 190, 191, 194, 221, 223, 238, 247, 255, 275], "L": [32, 32, 49, 50, 57, 58, 58, 61, 75, 79, 84, 87, 102, 106, 108, 115, 122, 138, 182, 182, 188, 190, 191, 194, 222, 223, 236, 245, 262, 272]}, "dispersion_cm-1": {"(ζ, 0, 0)": {"ζ = 0": [0, 0, 0, 36, 36, 39, 40, 58, 58, 60, 74, 87, 100, 102, 118, 121, 139, 167, 199, 199, 199, 211, 217, 219, 225, 225, 225, 232, 238, 239], "ζ = 1/4*": [26, 35, 36, 41, 48, 54, 59, 60, 66, 78, 80, 83, 99, 110, 113, 114, 134, 140, 189, 194, 194, 197, 202, 204, 223, 224, 235, 241, 248, 258], "ζ = 1/2": [30, 37, 40, 51, 56, 60, 62, 65, 71, 74, 86, 91, 101, 104, 108, 116, 122, 138, 181, 182, 187, 190, 191, 194, 221, 223, 238, 247, 255, 275]}, "(ζ, ζ, 0)": {"ζ = 0": [0, 0, 0, 36, 36, 39, 40, 58, 58, 60, 74, 87, 100, 102, 118, 121, 139, 167, 199, 199, 199, 211, 217, 219, 225, 225, 225, 232, 238, 239], "ζ = 1/3*": [48, 50, 50, 56, 56, 60, 68, 74, 74, 77, 83, 83, 91, 103, 114, 114, 128, 128, 174, 174, 179, 179, 203, 212, 235, 239, 240, 240, 251, 251], "ζ = 1/2": [30, 37, 40, 51, 56, 60, 62, 65, 71, 74, 86, 91, 101, 104, 108, 116, 122, 138, 181, 182, 187, 190, 191, 194, 221, 223, 238, 247, 255, 275]}, "(0, 0, ζ)": {"ζ = 0": [0, 0, 0, 36, 36, 39, 39, 58, 58, 60, 74, 87, 100, 100, 118, 118, 138, 184, 199, 199, 199, 199, 211, 218, 225, 225, 225, 225, 239, 243], "ζ = 1/4*": [9, 9, 19, 29, 29, 45, 45, 52, 56, 56, 78, 86, 100, 100, 118, 118, 139, 184, 199, 199, 199, 199, 212, 217, 225, 225, 225, 225, 239, 243], "ζ = 1/2": [16, 16, 24, 24, 36, 38, 49, 49, 54, 54, 83, 84, 100, 100, 118, 118, 139, 184, 199, 199, 199, 199, 212, 216, 225, 225, 225, 225, 240, 243]}}, "density_of_states": {"bin_width_cm-1": 20, "percent_of_modes": [0, 7, 15, 12, 7, 12, 5, 1, 2, 13, 5, 10, 9, 2]}, "mean_frequency_cm-1": 133, "mean_frequency_by_element_cm-1": {"Sr": 101, "Mg": 190, "Bi": 71}, "debye_temperature_of_the_mean_frequency_K": 256, "widest_gap_cm-1": 0, "zero_point_energy_meV_per_atom": 24.8, "vibrational_free_energy_meV_per_atom": {"50 K": 23, "100 K": 17, "200 K": -9, "298 K": -47, "600 K": -205, "1000 K": -475}, "vibrational_entropy_J_per_K_mol_atoms": {"50 K": 7.5, "100 K": 17.5, "200 K": 31.9, "298 K": 41.2, "600 K": 58.2, "1000 K": 70.9}, "isochoric_heat_capacity_J_per_K_mol_atoms": {"50 K": 10.8, "100 K": 18.1, "200 K": 22.7, "298 K": 23.9, "600 K": 24.7, "1000 K": 24.8}, "isochoric_specific_heat_at_298_K_J_per_g_K": 0.228, "mean_on_site_force_constant_N_per_m": {"Sr": 56, "Mg": 56, "Bi": 82}, "rms_displacement_along_one_axis_at_298_K_Å": {"Sr": 0.116, "Mg": 0.136, "Bi": 0.115}, "rms_displacement_along_one_axis_at_0_K_Å": {"Sr": 0.046, "Mg": 0.066, "Bi": 0.038}, "rms_displacement_by_axis_at_298_K_Å": {"Sr": {"c": 0.113, "perpendicular to c": 0.118}, "Mg": {"c": 0.134, "perpendicular to c": 0.137}, "Bi": {"c": 0.11, "perpendicular to c": 0.118}}}, "ground_state": {"method": "r²SCAN+rVV10", "program": "dft", "energy_above_hull_meV_per_atom": 4, "magnetic_order": "none"}, "notes_on_the_results": {"notes": ["The zone's boundary is listed only where a wave doubles the cell. The softest mode there has 79% of its kinetic energy on Bi and 12% on Sr, and moves the atoms mostly perpendicular to c.", "The spectrum has no gap wider than 6 cm⁻¹."]}, "run_times": {"this_property": ["r²SCAN+rVV10 single point (10 atoms, 288 k-points): 15 s on 4 vCPUs (AMD EPYC).", "r²SCAN+rVV10 single point, 39 runs: from 19 s (10 atoms, 288 k-points) to 57 s (20 atoms, 144 k-points) on 16 vCPUs (AMD EPYC), summing to 26 min.", "r²SCAN DFPT permittivity and Born charges with their ground state (10 atoms, 144 k-points, 864-point k-mesh for the density and further k-points of its own for the field's response): 2.0 min on 16 vCPUs (AMD EPYC).", "phonopy, phonon spectrum and thermal properties from given force constants (10 atoms): 2 s on 4 vCPUs (AMD EPYC).", "phonopy, phonon density of states from given force constants (10 atoms): 2 s on 4 vCPUs (AMD EPYC).", "phonopy, phonon dispersion from given force constants (10 atoms): 1 s on 4 vCPUs (AMD EPYC).", "Together these used 7.4 vCPU-hours."]}}